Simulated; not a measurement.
{"formula": "Cu3VS4", "space_group": "P-43m", "property": "relaxed structure and ground state", "method": {"name": "r²SCAN", "program": "VASP 6.6.1", "in_general": "The crystal is relaxed with density functional theory in VASP, a plane-wave PAW code, using r²SCAN, a meta-GGA functional, with spin. DFT starts from a learned potential's guess (PET-MAD or PET-OMat) where that lies near the starting structure, and from the starting structure too where the guess goes far. A few collinear magnetic orders are tried wherever a moment survives, and the relaxation keeps the starting symmetry unless such an order lowers it. All this is at 0 K, for perfectly ordered crystals, without zero-point energy, spin–orbit coupling, a Hubbard U or long-range dispersion forces. VASP gives the energies, forces and stresses, and our own optimiser moves the atoms and the cell, with the stress corrected for the finite cutoff."}, "structure": {"cell": {"a": 5.377}, "sites": [["Cu", "3c", 0, 0.5, 0.5], ["V", "1b", 0.5, 0.5, 0.5], ["S", "4e", 0.2635, 0.2635, 0.2635]], "relaxed_in": "r²SCAN", "starting_structure": "a measured one from the Crystallography Open Database", "before_relaxation": {"space_group": "P-43m", "cell": {"a": 5.391}, "sites": [["Cu", "3c", 0, 0.5, 0.5], ["V", "1b", 0.5, 0.5, 0.5], ["S", "4e", 0.2628, 0.2628, 0.2628]]}}, "values": {"volume_Å3_per_atom": 19.43, "density_g_per_cm3": 3.95, "formation_energy_eV_per_atom": -0.725, "cohesive_energy_eV_per_atom": 4.23, "band_gap_eV": 1.2, "least_direct_gap_eV": 1.53, "magnetic_order": "none"}, "measured": ["Measured at an unlisted temperature: a = 5.391 Å (Trojer, American Mineralogist 51, 890, 1966; COD 9000142). The relaxed volume is 0.8% smaller. In the measured cell, the relaxed fractional coordinates put every atom within 0.01 Å of its measured place."], "notes_on_the_results": {"notes": ["Relaxed Cu₃VS₄: space group P-43m, 8 atoms in the primitive cell, 19.43 Å³ per atom, 3.95 g/cm³", "Neighbours: Cu has 4 S at 2.29 Å and 2 V at 2.69 Å [CuS₄ tetrahedron, angles 104 to 113°]. V has 4 S at 2.20 Å and 6 Cu at 2.69 Å [VS₄ tetrahedron]. S has 1 V at 2.20 Å and 3 Cu at 2.29 Å. The shortest Cu–Cu distance is 3.80 Å.", "Formation energy: −0.725 eV per atom, from fcc Cu (space group Fm-3m), bcc V (space group Im-3m) and orthorhombic S₈ (space group Fddd).", "Magnetism: no moments survive from a start with parallel spins.", "Band gap (r²SCAN): 1.20 eV, indirect, from R to X. The least direct gap is 1.53 eV, at a point near k = (0.5, 0.5, 0.16). Here k is in the reciprocal axes of the conventional cell."]}, "run_times": {"this_calculation": ["VASP, r²SCAN single point, 2 runs (8 atoms): 42 s (128 k-points) and 48 s (32 k-points, spin-polarised, light settings) on 4 vCPUs (AMD EPYC).", "The learned potential PET-OMat, finite-difference Hessian to precondition DFT's relaxation (8 atoms): 14 s on 4 vCPUs (AMD EPYC).", "VASP, r²SCAN relaxation (8 atoms, 32 k-points, 6 steps): 3.1 min on 4 vCPUs (AMD EPYC).", "VASP, r²SCAN single point with band energies (8 atoms, 54 k-points, bands at 70 k-points): 1.9 min on 4 vCPUs (AMD EPYC).", "Together these used 27 vCPU-minutes."]}}